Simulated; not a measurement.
{"formula": "ZnAl2GeN4", "space_group": "I-42m", "property": "Seebeck coefficient against doping and temperature", "of": {"carriers": "holes"}, "method": {"name": "Boltzmann equation at a constant relaxation time, on HSE06's bands with spin–orbit coupling, as our own script fitted them to its levels and r²SCAN's", "program": "The DFT code and BoltzTraP2 26.3.1"}, "notes": ["BoltzTraP2 interpolated the bands from 218 k-points that symmetry leaves distinct, and misses further points near the edges by about 2 meV.", "Each mass is that of one parabolic band with as many holes and the same conductivity or Seebeck coefficient.", "The values without an axis are for grains of all orientations side by side.", "While one sign of carrier conducts, the coefficient depends on how the relaxation time changes with energy, and not on its length. The second set of values has scattering in proportion to the density of states, which in doped crystals missed measurements by more, nearly always falling short, and sometimes had the wrong sign.", "Doping only moves the Fermi level in the static crystal's bands, which is crude at 10²¹ per cm³. Phonon drag and polarons are left out, and whether the crystal can be so doped or so heated isn't calculated.", "The remaining notes are on the crystal's structure and ground state.", "The gap in r²SCAN is typically 20 to 30% too narrow, by our tests."], "caution": "Some of these results are doubtful; see the notes after them.", "values": {"net_doping_per_cm3": [1e+18, 1e+19, 1e+20, 1e+21], "seebeck_coefficient_microvolt_per_K": {"300 K": [647, 450, 259, 119], "600 K": [774, 576, 380, 202], "900 K": [838, 640, 442, 252]}, "seebeck_coefficient_with_scattering_by_density_of_states_microvolt_per_K": {"300 K": [565, 368, 180, 46], "600 K": [675, 477, 282, 112], "900 K": [747, 549, 352, 168]}, "seebeck_coefficient_by_axis_microvolt_per_K": {"a": {"300 K": [650, 452, 261, 118], "600 K": [772, 574, 378, 199], "900 K": [837, 638, 441, 250]}, "c": {"300 K": [640, 443, 254, 123], "600 K": [777, 579, 384, 208], "900 K": [842, 644, 447, 256]}}, "conductivity_over_relaxation_time_1e18_per_ohm_m_s": {"300 K": [0.024, 0.24, 2.4, 21], "600 K": [0.02, 0.2, 2.0, 18], "900 K": [0.017, 0.17, 1.7, 16]}, "conductivity_over_relaxation_time_by_axis_1e18_per_ohm_m_s": {"a": {"300 K": [0.027, 0.27, 2.6, 23], "600 K": [0.022, 0.22, 2.2, 20], "900 K": [0.018, 0.18, 1.8, 17]}, "c": {"300 K": [0.019, 0.19, 1.9, 16], "600 K": [0.016, 0.16, 1.6, 15], "900 K": [0.013, 0.13, 1.3, 13]}}, "fermi_level_below_the_valence_band_top_eV": {"300 K": [-0.12, -0.06, 0.0, 0.1], "600 K": [-0.32, -0.2, -0.08, 0.06], "900 K": [-0.55, -0.37, -0.19, 0.0]}, "conductivity_mass_in_electron_masses": {"300 K": [1.2, 1.2, 1.2, 1.4], "600 K": [1.4, 1.4, 1.4, 1.5], "900 K": [1.7, 1.7, 1.7, 1.8]}, "seebeck_mass_in_electron_masses": {"300 K": [3.3, 3.3, 3.4, 4.5], "600 K": [4.4, 4.4, 4.4, 4.9], "900 K": [4.8, 4.8, 4.8, 5.0]}, "highest_power_factor_over_relaxation_time_1e10_W_per_m_K2_s": {"300 K": 29, "600 K": 75, "900 K": 100}, "doping_at_that_power_factor_per_cm3": {"300 K": 1e+21, "600 K": 1e+21, "900 K": 1e+21}, "seebeck_coefficient_at_that_power_factor_microvolt_per_K": {"300 K": 119, "600 K": 202, "900 K": 252}, "gap_of_these_bands_eV": 4.22}, "structure": {"cell": {"a": 4.462, "c": 8.725}, "sites": [["Zn", "2a", 0, 0, 0], ["Al", "4d", 0, 0.5, 0.25], ["Ge", "2b", 0, 0, 0.5], ["N", "8i", 0.2334, 0.2334, 0.3693]], "relaxed_in": "r²SCAN", "starting_structure": "a calculated one from the Alexandria database"}, "ground_state": {"method": "r²SCAN", "program": "dft", "energy_above_hull_meV_per_atom": 9, "magnetic_order": "none"}, "notes_on_the_results": {"notes": ["The bands are r²SCAN's, corrected by a fit to HSE06's own levels at 60 k-points. Near the edges the fit misses a point that is left out of it by about 1 meV, on average.", "The bands have a gap of 4.22 eV, against a gap of 3.37 eV in r²SCAN with spin–orbit coupling.", "Within 0.3 eV of their top, the valence bands have maxima at Γ (one valley, shared by 2 bands), at Γ (one valley, 0.22 eV lower) and at the zone-boundary point k = (0.5, 0.5, 0) (2 valleys, 0.30 eV lower). Here k is in the reciprocal axes of the conventional cell. Valleys with a barrier of under 15 meV between them count as one.", "The highest power factor is sought among the dopings of 10¹⁷ to 10²¹ per cm³ that give the coefficient the carriers' own sign, and leave the Fermi level within 0.5 eV of the gap. At 300, 600 and 900 K it is still rising at one of those limits."], "on_the_method": {"known_error": "In our only tests with gaps over 1 eV in r²SCAN, on three oxides and TiCoSb, whose gaps reach 2.2 eV, it fell short of all 14 measured coefficients, typically by a third."}}, "run_times": {"this_property": ["r²SCAN+SOC single point with band energies, 3 runs (8 atoms, 5×5×5 k-mesh): from 9 s (bands at 50 k-points) to 19 s (bands at 144 k-points) on 16 vCPUs (AMD EPYC), summing to 38 s.", "r²SCAN+SOC single point with band energies, 2 runs (8 atoms, 5×5×5 k-mesh): 9 s (bands at 3 k-points) and 16 s (bands at 12 k-points) on 4 vCPUs (AMD EPYC).", "Gaussian-process model of a hybrid's correction to the bands, 3 runs: 2 s each on 4 vCPUs (AMD EPYC), summing to 6 s.", "HSE06+SOC single point with band energies, 2 runs (8 atoms, 75 k-points, light settings): 59 s (bands at 20 k-points) and 75 s (bands at 28 k-points) on 16 vCPUs (AMD EPYC).", "BoltzTraP2, band interpolation and Boltzmann transport (8 atoms, 12 bands, 218 irreducible k-points): 10 s on 4 vCPUs (AMD EPYC).", "BoltzTraP2, band interpolation and search for valleys (8 atoms, 12 bands, 218 irreducible k-points): 4 s on 4 vCPUs (AMD EPYC).", "Together these used 49 vCPU-minutes."]}}